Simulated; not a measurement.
{"formula": "Sr2Rh3CuBi4", "space_group": "P-4m2", "property": "plasma frequency and Fermi velocity", "method": {"name": "r²SCAN+rVV10", "program": "The DFT code and BoltzTraP2 26.3.1", "known_error": "In our tests on 28 metals, its plasma frequencies missed the measured ones by 13% in the median and were mostly too high, most of all in the magnets Fe and FeSn, at 1.7 and 2.6 times the measured."}, "notes": ["BoltzTraP2 interpolated the bands from 228 irreducible k-points. The sums over the Fermi surface are at 300 K, without spin–orbit coupling. The plasma frequency is Drude's, unscreened. All electrons are taken to have one mean free path λ, which isn't calculated. Correlations that make electrons heavier are left out."], "structure": {"cell": {"a": 4.754, "c": 10.585}, "sites": [["Sr", "2g", 0, 0.5, 0.2424], ["Rh", "1a", 0, 0, 0], ["Rh", "2g", 0, 0.5, 0.6239], ["Cu", "1b", 0.5, 0.5, 0], ["Bi", "1c", 0.5, 0.5, 0.5], ["Bi", "1d", 0, 0, 0.5], ["Bi", "2g", 0, 0.5, 0.8757]], "relaxed_in": "r²SCAN+rVV10", "starting_structure": "a calculated one from the Alexandria database"}, "values": {"plasma_frequency_eV": 3.99, "rms_fermi_velocity_1e5_m_per_s": 4.79, "resistivity_times_mean_free_path_1e-16_ohm_m2": 15.8, "lowest_plasma_frequency_eV": 2.84, "highest_plasma_frequency_eV": 4.45, "resistivity_times_mean_free_path_along_best_axis_1e-16_ohm_m2": 12.9, "resistivity_times_mean_free_path_along_worst_axis_1e-16_ohm_m2": 29.2}, "ground_state": {"method": "r²SCAN+rVV10", "program": "dft", "energy_above_hull_meV_per_atom": 78, "magnetic_order": "none"}, "notes_on_the_results": {"notes": ["The plasma frequency is 4.45 eV in the ab plane and 2.84 along c, with a root mean square of 3.99. On their own k-mesh, these sums have 0.63 states per eV and atom at the Fermi level.", "The resistivity times λ is 12.9 × 10⁻¹⁶ Ω m² in the ab plane and 29.2 along c, with a harmonic mean of 15.8."]}, "run_times": {"this_property": ["r²SCAN+rVV10 single point with band energies, 5 runs (10 atoms, 192 k-points): from 11 s (bands at 40 k-points) to 44 s (bands at 320 k-points) on 16 vCPUs (AMD EPYC), summing to 2.1 min.", "BoltzTraP2, band interpolation and Boltzmann transport, 3 runs (10 atoms, 7 bands): from 4 s (228 irreducible k-points) to 6 s (105 irreducible k-points) on 4 vCPUs (AMD EPYC), summing to 15 s.", "Together these used 35 vCPU-minutes."]}}